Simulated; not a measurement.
{"formula": "FeBe4Si", "space_group": "F-43m", "property": "spin–orbit splittings at the band edges", "method": {"name": "r²SCAN with spin–orbit coupling", "program": "dft", "known_error": "In our tests on 11 semiconductors with no atom heavier than tellurium, r²SCAN's split-off energies were typically 5% under the measured ones (in Carrier and Wei, arXiv:cond-mat/0403409), while its gaps are usually too narrow, and its spin splittings have had only one test against measurement (Sakano et al., arXiv:1205.3005)."}, "notes": ["The bands, and so the gap, were made self-consistent with spin–orbit coupling, with no atom moved.", "The remaining notes are on the crystal's structure and ground state.", "In an intermetallic compound, boride, carbide or silicide of a transition metal, the gap in r²SCAN can be too wide as well as too narrow."], "values": {"r²SCAN_gap_without_the_coupling_eV": 0.87, "r²SCAN_gap_with_the_coupling_eV": 0.85, "valence_top_at": "X", "conduction_bottom_at": "W", "valence_spin_splitting_meV": 0, "valence_spin_splitting_coefficient_α_eV_Å": "under 0.05", "conduction_spin_splitting_meV": 43}, "structure": {"cell": {"a": 5.81}, "sites": [["Fe", "4a", 0, 0, 0], ["Be", "16e", 0.6257, 0.6257, 0.6257], ["Si", "4c", 0.25, 0.25, 0.25]], "relaxed_in": "r²SCAN", "starting_structure": "a calculated one from the Alexandria database"}, "ground_state": {"method": "r²SCAN", "program": "dft", "energy_above_hull_meV_per_atom": 0, "magnetic_order": "none"}, "notes_on_the_results": {"notes": ["Without the coupling, neither edge is a threefold level that lies clear of the other bands, so no split-off energy is given.", "Spins at the valence edge: the band's two branches lie within 1 meV of each other. Near X they have no splitting that is linear in k, or one with a coefficient under 0.05 eV Å. The fit gives about 0.018, which is too small to be resolved here.", "Spins at the conduction edge: the band's two branches lie 43 meV apart. The edge is a valley away from the k-points at which time reversal makes them meet, so it has no linear coefficient."]}, "run_times": {"this_property": ["r²SCAN+SOC single point with band energies (6 atoms, 7×7×7 k-mesh, with a search for the band edges over many further k-points): 6 s on 4 vCPUs (AMD EPYC)."]}}